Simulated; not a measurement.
{"formula": "CsRb4P4", "space_group": "C2/m", "property": "magnetic ground state among collinear orders", "method": {"name": "r²SCAN+rVV10", "program": "dft", "known_error": "On insulators without a U in our tests, it told rightly whether a magnet has a net moment or is an antiferromagnet in 124 of 135, missed measured ordered moments by 0.4 μB on average, and gave an order to 9 of 22 that really have none. Its competing phases and elements may have used any of our builds. Put on one zero, their energies agreed within 0.13 meV per atom in nine of ten, but about one magnetic run in fifty ended in another state."}, "notes": ["The moments are spins alone, and a site's is that within a sphere whose radius is about 0.4 of its atom's shortest bond.", "A label such as P1 counts that element's sites, in the structure's order."], "caution": "Some of these results are doubtful; see the notes after them.", "structure": {"cell": {"a": 11.239, "b": 5.605, "c": 10.584, "beta": 122.84}, "sites": [["Cs", "2a", 0, 0, 0], ["Rb", "4i", 0.1361, 0, 0.4418], ["Rb", "4i", 0.2424, 0, 0.837], ["P", "4i", 0.4082, 0, 0.3806], ["P", "4i", 0.4758, 0, 0.2225]], "relaxed_in": "r²SCAN+rVV10", "starting_structure": "a calculated one from the Open Quantum Materials Database"}, "values": {"magnetic_order": "antiferromagnetic", "kind_of_order_is_decided_in_this_method": true, "net_moment_μB_per_formula_unit": 0.0, "site_moments_μB": {"P1": [0.09, -0.09], "P2": [0.04, -0.04]}, "list_of_orders": [{"order": "the ground state's order", "energy_meV_per_magnetic_atom": -12.4}, {"order": "parallel spins", "energy_meV_per_magnetic_atom": 0}, {"order": "no moments", "energy_meV_per_magnetic_atom": 5.2}]}, "ground_state": {"method": "r²SCAN+rVV10", "program": "dft", "energy_above_hull_meV_per_atom": 0}, "notes_on_the_results": {"notes": ["By their coarse meshes of k-points, the list's energies can be several meV off.", "Spins are parallel out to 2.23 Å, and opposed in all of the P1–P1 pairs at 5.60 Å and in all at 6.03 Å. The spins form alternating (1 1 −1) layers, 4.8 Å apart.", "This is the lowest state found from seven collinear starts. The list's distances and energies, per magnetic atom, are from rougher runs with fewer k-points, on the structure relaxed from parallel spins. With the full k-points, and relaxed only where that promised a gain, this state lies 12.6 meV per magnetic atom below parallel spins. Relaxing this order promised next to no gain, so its structure is the one to which the parallel start relaxed. Most of the moment lies outside the spheres of the atoms that count as magnetic, so these energies aren't couplings between those atoms' spins. The atoms that count as magnetic here are half of the P.", "In r²SCAN+rVV10, a gap as narrow as this crystal's is often half the real one, or less."]}}